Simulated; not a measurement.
{"formula": "CaCr3(BO3)4", "space_group": "R32", "property": "magnetocrystalline anisotropy and orbital moments", "method": {"name": "r²SCAN with spin–orbit coupling, by second variation with a local stand-in for r²SCAN's exchange–correlation kernel in the spins' response", "program": "dft", "known_error": "On 20 ferromagnetic metals in our tests, given their measured structures and orders, it had the measured easy direction for 15 and the anisotropy constant within a factor of two for 10, but another order can reverse its sign."}, "notes": ["The finest k-mesh has 1,728 points, with 112 empty bands and a smearing of 0.1 eV.", "The remaining notes are on the crystal's structure and ground state.", "r²SCAN+U can choose the wrong magnetic order, or give one to a crystal that really has none."], "caution": "The crystal's structure or ground state is in some doubt; see the notes after the results.", "structure": {"cell": {"a": 9.474, "c": 7.409}, "sites": [["Ca", "3a", 0, 0, 0], ["Cr", "9d", 0.5533, 0, 0], ["B", "3b", 0, 0, 0.5], ["B", "9e", 0.4433, 0, 0.5], ["O", "9e", 0.5897, 0, 0.5], ["O", "9e", 0.8543, 0, 0.5], ["O", "18f", 0.0289, 0.216, 0.1907]], "relaxed_in": "r²SCAN+U (U = 1 eV on Cr)", "starting_structure": "a calculated one from the Alexandria database"}, "values": {"anisotropy_constant_MJ_per_m3": null}, "ground_state": {"method": "r²SCAN+U", "program": "dft", "energy_above_hull_meV_per_atom": 40, "magnetic_order": "ferromagnetic"}, "notes_on_the_results": {"notes": ["None of the figures below is given as a value, since it is an oxide or a halide that comes out as a metal, which is often false and then spoils the anisotropy.", "Spin–orbit coupling is added to the collinear state by second variation. In r²SCAN the spin moments within atomic spheres are Cr 2.19 μB. This calculation leaves out the U, so its moments and gap differ from the ground state's. The net spin moment gives μ₀M = 0.49 T.", "The spins come out lying in the plane at right angles to c. Along c they cost 0.109 meV per magnetic atom more, so K = −0.272 MJ/m³, to within about 0.009 from the k-points and their smearing.", "Orbital moments within atomic spheres, in second variation, with the spins along c and then along a, and positive where parallel to the atom's spin: Cr −0.030 and −0.038 μB.", "The remaining notes are on the crystal's structure and ground state.", "The ground state's Fermi level lies about 0.3 eV below a gap of about 2.7 eV, with 1 hole between them for every 20 atoms. A functional without exact exchange, or a high symmetry, can spread out a carrier that the real crystal traps.", "The crystal comes out as a metal with its U, which suits insulators: a U favours moments, and an order of charges or orbitals that would open a gap can be missed."]}, "run_times": {"this_property": ["r²SCAN single point with force-theorem magnetic anisotropy, 2 runs (20 atoms, 6×6×6 k-mesh, spin-polarised): 65 s and 3.0 min (12×12×12 k-mesh for the non-self-consistent bands) on 16 vCPUs (AMD EPYC).", "pymatgen, Ewald sums of magnetic dipoles: 1 s on 4 vCPUs (Intel Xeon).", "Together these used 65 vCPU-minutes."]}}